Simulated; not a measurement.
{"formula": "CrSb2Se4", "space_group": "C2/m", "property": "one free layer's structure and bands, and the energy to peel it off the crystal", "method": {"name": "r²SCAN+rVV10", "program": "dft", "known_error": "Layers with moments or a Hubbard U are all but untested against measurement, and in our tests of r²SCAN+rVV10 on others its exfoliation energies lay within the wide scatter of measurements for three crystals and 35% under the one measurement for a fourth, and of gapless layers only graphene has been compared, whose work function it put 0.3 eV too low."}, "notes": ["The layer's values leave out spin–orbit coupling.", "The free layer keeps the order of spins that it has within the crystal, and no other was tried.", "r²SCAN can give a metal moments that the real one lacks, so the layer's may be false, and so may the bands that it has with them.", "The layer was relaxed with about 14 Å of vacuum between its images, keeping its symmetry, and wasn't tested for distortions or unstable vibrations. Its cell is converged to about 0.3% by its stress, with any steps made between relaxations in fixed cells.", "The space group and the ground state are the bulk crystal's, as are the sizes of the errors in the later notes, though their warnings about the method hold for the layer too.", "The remaining notes are on the crystal's structure and ground state.", "Without a U, r²SCAN+rVV10 can turn an insulating sulfide or selenide with moments into a metal, as r²SCAN did GaV₄S₈ in our tests, though most such metals had no gap in HSE06 either.", "r²SCAN+rVV10 can give a metal moments that are too large, or that the real one lacks, and can choose the wrong order."], "caution": "Some of these results are doubtful; see the notes after them.", "values": {"exfoliation_energy_meV_per_Å2": 25.1, "exfoliation_energy_meV_per_atom": 93, "layer_band_gap_eV": 0.0, "layer_states_at_fermi_level_per_eV_per_atom": 0.16, "layer_band_overlap_eV": 0.38, "layer_work_function_eV": 3.82, "layer_magnetic_order": "ferromagnetic", "layer_net_moment_μB_per_formula_unit": 4.0, "layer_thickness_between_outermost_nuclei_Å": 4.83, "layer_strain_when_freed_percent": {"least": -1.2, "greatest": -0.5}, "layer_spacing_in_the_crystal_Å": 6.89, "shortest_contact_between_layers_Å": 3.18}, "structure": {"free_layer": {"layer_group_in_its_standard_setting": "c2/m11", "cell": {"a": 3.972, "b": 6.71, "gamma": 107.22}, "columns": ["element", "x", "y", "height_Å", "moment_within_its_sphere_μB"], "atoms": [["Cr", 0.0, 0.0, 0.0, 3.44], ["Sb", 0.7031, 0.4061, -1.856, 0.05], ["Sb", 0.2969, 0.5939, 1.856, 0.05], ["Se", 0.0652, 0.1304, -2.416, -0.03], ["Se", 0.366, 0.7321, -0.572, -0.04], ["Se", 0.634, 0.2679, 0.572, -0.04], ["Se", 0.9348, 0.8696, 2.416, -0.03]], "relaxed_in": "r²SCAN+rVV10"}, "bulk_crystal": {"cell": {"a": 12.977, "b": 3.991, "c": 15.242, "beta": 115.29}, "sites": [["Cr", "2a", 0, 0, 0], ["Cr", "2c", 0, 0, 0.5], ["Sb", "4i", 0.2283, 0, 0.3756], ["Sb", "4i", 0.3541, 0, 0.1335], ["Se", "4i", 0.0132, 0, 0.171], ["Se", "4i", 0.1608, 0, 0.673], ["Se", "4i", 0.345, 0, 0.9576], ["Se", "4i", 0.3993, 0, 0.5518]], "relaxed_in": "r²SCAN+rVV10", "starting_structure": "a guess, made by putting other elements into another crystal's structure, and relaxing or resizing it with learned potentials"}}, "ground_state": {"method": "r²SCAN+rVV10", "program": "dft", "energy_above_hull_meV_per_atom": 83, "magnetic_order": "ferromagnetic"}, "notes_on_the_results": {"notes": ["The layer's bands overlap only slightly, and the method makes gaps too narrow, so the real layer may have one.", "The shortest contact between the crystal's layers is Sb–Se, which may be partly a chemical bond, unlike those in the van der Waals crystals of our tests."]}, "run_times": {"this_property": ["r²SCAN+rVV10 single point, 11 runs (spin-polarised): from 18 s (7 atoms, 196 k-points, cell with vacuum) to 5.7 min (14 atoms, 560 k-points) on 16 vCPUs, summing to 30 min.", "r²SCAN+rVV10 relaxation in a fixed cell, 10 runs (7 atoms, 112 k-points, spin-polarised, cell with vacuum): from 23 s (4 steps) to 78 s (8 steps) on 16 vCPUs, summing to 8.1 min.", "r²SCAN+rVV10 single point with band energies, 4 runs (7 atoms, 196 k-points, spin-polarised, cell with vacuum): from 12 s (bands at 11 k-points) to 32 s (bands at 36 k-points) on 16 vCPUs, summing to 91 s.", "Together these used 11 vCPU-hours."]}}